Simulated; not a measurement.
{"formula": "Fr2Rb5O2Br3", "space_group": "I4/mmm", "property": "spin–orbit splittings at the band edges", "method": {"name": "r²SCAN with spin–orbit coupling", "program": "dft", "known_error": "In our tests on 11 semiconductors with no atom heavier than tellurium, r²SCAN's split-off energies were typically 5% under the measured ones (in Carrier and Wei, arXiv:cond-mat/0403409), while its gaps are usually too narrow, and its spin splittings have had only one test against measurement (Sakano et al., arXiv:1205.3005)."}, "notes": ["The bands, and so the gap, were made self-consistent with spin–orbit coupling, with no atom moved.", "The crystal has an inversion, which with time reversal keeps every level twofold, so no band's spins are split.", "The remaining notes are on the crystal's structure and ground state.", "Nearly all the compounds of Fr from which the hull is built are copies of like elements' compounds, so a missing competing phase is likelier than usual."], "caution": "The crystal's structure or ground state is in some doubt; see the notes after the results.", "structure": {"cell": {"a": 5.456, "c": 28.695}, "sites": [["Fr", "4e", 0, 0, 0.1919], ["Rb", "2a", 0, 0, 0], ["Rb", "8g", 0, 0.5, 0.0916], ["O", "4e", 0, 0, 0.0958], ["Br", "2b", 0, 0, 0.5], ["Br", "4e", 0, 0, 0.3288]], "relaxed_in": "r²SCAN+rVV10", "starting_structure": "a guess, made by putting other elements into another crystal's structure, with its cell estimated from like compounds, by learned potentials and a fit to DFT's volumes"}, "values": {"r²SCAN_gap_without_the_coupling_eV": 1.01, "r²SCAN_gap_with_the_coupling_eV": 1.01, "valence_top_at": "Γ", "conduction_bottom_at": "Γ", "valence_spin_splitting_meV": 0, "valence_spin_splitting_coefficient_α_eV_Å": 0, "conduction_spin_splitting_meV": 0, "conduction_spin_splitting_coefficient_α_eV_Å": 0}, "ground_state": {"method": "r²SCAN+rVV10", "program": "dft", "energy_above_hull_meV_per_atom": 10, "magnetic_order": "none"}, "notes_on_the_results": {"notes": ["Without the coupling, neither edge is a threefold level that lies clear of the other bands, so no split-off energy is given.", "The remaining notes are on the crystal's structure and ground state.", "At its size, the gap in r²SCAN+rVV10 is typically 20 to 40% too narrow, by our tests, and can be under half the real one."]}, "run_times": {"this_property": ["r²SCAN single point, 2 runs (12 atoms): 10 s (25 k-points) and 19 s (100 k-points) on 4 vCPUs (Intel Xeon).", "r²SCAN single point with band energies, 4 runs (12 atoms, 25 k-points): from 12 s (bands at 4 k-points) to 22 s (bands at 29 k-points) on 4 vCPUs (Intel Xeon), summing to 61 s.", "r²SCAN+SOC single point with band energies (12 atoms, 25 k-points, with a search for the band edges over many further k-points): 3.5 min on 16 vCPUs (Intel Xeon).", "Together these used 63 vCPU-minutes."]}}